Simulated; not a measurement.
{"formula": "K3Ti2Cl9", "space_group": "Cmc2_1", "property": "orbital make-up of the electronic states", "method": {"name": "r²SCAN+U+rVV10 (U = 1.4 eV on Ti), with Löwdin's projections of the states", "program": "our DFT code", "known_error": "In our tests on eleven compounds of Cr to Ni, VASP's U, which acts on other orbitals than our DFT code's, gave the d states 1 to 9 points more of the valence edge, in one made the lowest empty state another band's, and moved the d states' centre up by up to 0.4 eV and the anion's p down by up to 0.6 in the five where those were compared, while another choice of orbitals often changes a share by 10 to 60% of itself."}, "notes": ["Our DFT code projects the states on free atoms' orbitals, made orthogonal by Löwdin's method, and our own script averages over energy, so counts and shares are approximate.", "A shell's centre is the mean energy of the middle 80% of its filled states, over all its element's atoms, and its marks are the means around their 10% and 90% points. Its count includes its share of the bonds, so a formally empty shell has one too.", "Energies are from the valence-band top, and states are counted down to −17 eV. A shell may have gaps between its marks, so its centre is a mean and needn't be a level. Weight in a distant band can pull a mark far out, and the centre too.", "The U lowers the filled states of the shell that it acts on and raises the empty ones, so these figures depend on its size.", "The shares of the highest filled and the lowest empty state are means over any states that are degenerate with them. Those within 0.3 eV can differ, since a flatter band nearby can outweigh that state.", "The rest of the states lies in shells that aren't named, such as most elements' outer s, or in no orbital, as between the atoms. Most metals' empty p shells aren't projected on, so their neighbours' counts and shares take in part of that weight.", "The remaining notes are on the crystal's structure and ground state.", "In our tests on five chlorides and bromides, the gap in r²SCAN with a U was up to 1.5 eV too narrow.", "r²SCAN+U+rVV10 can choose the wrong magnetic order, or give one to a crystal that really has none.", "A U can give moments to a compound with one d electron that really has none, as it does the metal SrVO₃, and VO₂, whose ions really pair.", "With a U, an order of the d orbitals can distort a crystal far more than it really does."], "caution": "The crystal's structure or ground state is in some doubt; see the notes after the results.", "structure": {"cell": {"a": 6.86, "b": 12.024, "c": 17.6}, "sites": [["K", "4a", 0, 0.007, 0], ["K", "4a", 0, 0.3071, 0.3158], ["K", "4a", 0, 0.3547, 0.6818], ["Ti", "4a", 0, 0.3295, 0.0931], ["Ti", "4a", 0, 0.3549, 0.9075], ["Cl", "4a", 0, 0.1558, 0.1575], ["Cl", "4a", 0, 0.1977, 0.8279], ["Cl", "4a", 0, 0.498, 0.5116], ["Cl", "8b", 0.2399, 0.2592, 0.9945], ["Cl", "8b", 0.2454, 0.0999, 0.6645], ["Cl", "8b", 0.2482, 0.4459, 0.841]], "relaxed_in": "r²SCAN+U+rVV10 (U = 1.4 eV on Ti)", "starting_structure": "a guess, made by putting other elements into another crystal's structure, and relaxing or resizing it with learned potentials"}, "values": {"filled_shells": {"K 3p": {"electrons_per_atom": 6.0, "centre_eV": -13.4, "lower_mark_eV": -13.5, "upper_mark_eV": -13.3}, "Ti 3d": {"electrons_per_atom": 2.5, "centre_eV": null, "lower_mark_eV": null, "upper_mark_eV": -0.1}, "Cl 3p": {"electrons_per_atom": 5.5, "centre_eV": -3.32, "lower_mark_eV": -4.7, "upper_mark_eV": -2.1}}, "shares_within_0.3_eV_of_the_valence_band_top_percent": {"Ti 3d": 75, "Cl 3p": 23, "the rest": 2}, "shares_within_0.3_eV_of_the_conduction_band_bottom_percent": {"Ti 3d": 86, "Cl 3p": 12, "the rest": 3}, "shares_of_the_highest_filled_state_percent": {"Ti 3d": 73, "Cl 3p": 25, "the rest": 1}, "shares_of_the_lowest_empty_state_percent": {"Ti 3d": 84, "Cl 3p": 12, "the rest": 4}}, "ground_state": {"method": "r²SCAN+U+rVV10", "program": "our DFT code", "energy_above_hull_meV_per_atom": 10, "magnetic_order": "antiferromagnetic", "kind_of_order_is_decided_in_this_method": false}, "notes_on_the_results": {"notes": ["Part of Ti 3d lies far down, among the s bands, which pull its lower mark down to −7.8 eV, and can pull its centre too, which comes out at −2.80 eV, so neither is given as a value.", "The highest energy at which K 3p holds most of the states is −13.31 eV, and the next band begins 7.50 eV above that.", "The remaining notes are on the crystal's structure and ground state.", "The crystal's relaxation began in space group P6_3/mmc with 28 atoms in the primitive cell, and didn't keep that symmetry.", "The magnetic order is undecided, since the lowest states are too close to rank with confidence.", "The electrons with a U may settle in several states, and this is the lowest that a search found in this cell."]}, "run_times": {"this_property": ["Our DFT code, r²SCAN+U+rVV10 single point with density of states (28 atoms, 75 k-points, 400-point k-mesh for the density of states, spin-polarised): 17 min on 16 vCPUs (Intel Xeon)."]}}